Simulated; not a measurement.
{"step": "CCCHCHCHCHCHO* → CCCHCHCHCHCO* + H*", "face": "Cu(111)", "about": "Part of a network of reactions for the thermal atomic layer deposition of Cu on itself. The slab was cut from the crystal at rev-vdW-DF2's lattice (a = 3.608 Å), and is 6.2 Å thick, with its lowest 50% of atoms held. In rev-vdW-DF2's tests of this slab with Cl, CO and an adatom, a finer k-mesh than the energies' moved an energy of adsorption by up to 0.02 eV (1.4%), a wider cell (where the site was the same) by 0.03 eV (2.2%), and more held layers by 0.04 eV (3.0%), where the percentages are of those energies' mean size.", "method": "Plane-wave PAW DFT in our DFT code. rev-vdW-DF2 made the structures and vibrations, from starts that learned potentials proposed, and r²SCAN+rVV10, optB88-vdW and RPBE are single points on those structures. optB88-vdW is close kin to rev-vdW-DF2, so their agreement shows little, and RPBE has no dispersion, so it binds large fragments too weakly. A star marks what is adsorbed. Each fragment is alone in its cell on a clean face, where a film that grows is crowded and rough. Energies are electronic, with no zero-point energy unless they say so. The slab is Cu64, with its lowest 32 atoms held, in a cell of 0.90 nm² by 22.5 Å, with a dipole correction. Its k-mesh is 2×2 shifted for structures and 4×4 shifted for energies, which are extrapolated from a Gaussian smearing of 0.2 eV. Each energy had a search for lower electronic states. rev-vdW-DF2's also tested for a magnet, and the other methods have spin only where it found one. Wavenumbers are with the slab held still, so by the reduced mass the stretch of a bond to one of its atoms is too low, by up to about half where that atom is much the lighter. Reactants and products are each at their lowest found, and apart, from runs that aren't among those timed here. Atoms count as bonded within 1.22 times the sum of their covalent radii plus 0.1 Å, and hollows of different stacking aren't told apart.", "search": "The learned potential PET-MAD began 18 scans and 40 guesses with the bonds half made, and refined the lowest, which it also tried at 24 other places. Another learned potential climbed from 32 copies of the lowest tops. DFT tried 3 of the lowest paths, and a lower one may exist. Moves between sites and conformers are taken to be faster than the step. One calculator jumped between all these structures, which is the likely cause of any warning on its trajectory's energy.", "known_errors": ["Against 15 barriers of small molecules on Ru, Rh, Ir and NiAl, derived from measurements (three are those of functionals that match molecular beams, one of them RPBE), the mean absolute error was 0.41 eV (46% of the mean size) in rev-vdW-DF2, 0.50 (55%) in r²SCAN+rVV10, 0.35 (39%) in optB88-vdW and 0.16 (18%) in RPBE. On average rev-vdW-DF2 put the 7 from the gas 0.56 eV (77%) too low, the 5 splittings on the surface 0.29 eV (31%) too low and the 3 recombinations 0.28 eV (22%) too high. In rev-vdW-DF2, 29 differences between them of over 0.2 eV (0.87 on average) were 58% off, and 86% had the right sign. So rev-vdW-DF2 missed our pass mark (0.2 eV and 25%, with differences under 50% off and 85% right in sign). RPBE met it. Trends between faces are barely tested. No measured case had a halogen, a precursor or a large ligand, or was on Mo or a silicide.", "A random 162 steps were searched again on PET-MAD alone, about three times as hard and from another seed. In rev-vdW-DF2 its top was over 0.1 eV lower (about 14% of a typical barrier) in 24, and that much higher in 11. Only 10 of the lower ones were converged saddles that lead to the products, and those were at most 0.5 eV lower.", "As a test of the program alone, VASP made r²SCAN+rVV10 single points on the same structures for 1099 steps of smaller fragments without spin. Its barriers differed from our DFT code's by a mean 0.004 eV (0.6% of their mean size), and by at most 0.03."], "outcome": "The top is a saddle that was converged on DFT's forces, with a negative curvature along its mode. DFT relaxations from its two sides gave the structures before and after it. Those could stop at 0.05 eV/Å, so either may be a shelf and no true minimum.", "top_above_the_reactants_eV": {"rev-vdW-DF2": 1.34, "r²SCAN+rVV10": 1.5, "optB88-vdW": 1.37, "RPBE": 1.15, "range": "0.35 eV, 26% of their mean size (0.16 eV without RPBE)"}, "reaction_energy_eV": {"rev-vdW-DF2": 0.6, "r²SCAN+rVV10": 0.84, "optB88-vdW": 0.51, "RPBE": 0.0, "range": "0.84 eV, 172% of their mean size (0.33 eV without RPBE)", "signs": "too near zero to tell"}, "rates": {"about": "By transition-state theory, at kT/h over the highest in free energy of the top and the two sides, with no tunnelling, diffusion or count of equivalent paths. Where two fragments meet, a constant is per site, and is to be multiplied by both coverages. The adsorbate's atoms vibrate harmonically on a rigid slab, with imaginary modes and those under 50 cm⁻¹ raised to that, which understates the entropy of what is loosely bound.", "°C": [200, 300, 400], "forward": {"rev-vdW-DF2_zero_point_change_to_the_top_eV": -0.21, "rev-vdW-DF2_prefactor_over_the_top_at_300_°C_per_s": "4.1e+13", "log10_rate_constant_per_s": {"rev-vdW-DF2": [1.4, 3.7, 5.2], "r²SCAN+rVV10": [-0.3, 2.2, 4.0], "optB88-vdW": [1.1, 3.4, 5.0], "RPBE": [3.4, 5.3, 6.6], "range": [3.7, 3.1, 2.6], "range_without_RPBE": [1.7, 1.5, 1.2]}}, "backward": {"rev-vdW-DF2_zero_point_change_to_the_top_eV": -0.07, "rev-vdW-DF2_prefactor_over_the_top_at_300_°C_per_s": "1.0e+13", "log10_rate_constant_per_s": {"rev-vdW-DF2": [5.8, 7.2, 8.1], "r²SCAN+rVV10": [6.7, 7.9, 8.7], "optB88-vdW": [4.5, 6.1, 7.2], "RPBE": [1.4, 3.5, 5.0], "range": [5.3, 4.4, 3.7], "range_without_RPBE": [2.2, 1.8, 1.5]}}}, "in_rev-vdW-DF2": {"apart": {"CCCHCHCHCHCHO*": "C to 3 Cu; C to 2 Cu; C to 1 Cu (×4); O to 2 Cu", "CCCHCHCHCHCO*": "C to 3 Cu; C to 1 Cu; O to 1 Cu", "H*": "H to 3 Cu"}, "along_the_path": {"before": {"eV_against_the_top_on_the_structures_mesh": -1.24, "parting_C11–H12_Å": 1.1, "bonded": "C to 3 Cu; C to 2 Cu; C to 1 Cu (×3); O to 2 Cu"}, "top": {"eV_against_the_top_on_the_structures_mesh": 0.0, "parting_C11–H12_Å": 1.8, "bonded": "C to 3 Cu; C to 1 Cu (×4); H to 2 Cu"}, "after": {"eV_against_the_top_on_the_structures_mesh": -0.2, "parting_C11–H12_Å": 2.52, "bonded": "C to 3 Cu; C to 1 Cu (×4); H to 3 Cu"}}, "at_the_top": {"bonds_to_the_slab_Å": {"C1–Cu(s)": [1.91, 2.12, 2.12], "C2–Cu(s)": [2.26], "C7–Cu(s)": [2.29], "C9–Cu(s)": [2.27], "C11–Cu(s)": [2.07], "H12–Cu(s)": [1.66, 1.79]}, "own_bonds_Å": {"C1–C2": 1.28, "C2–C3": 1.41, "C3–C5": 1.4, "C5–C7": 1.42, "C7–C9": 1.4, "C9–C11": 1.46, "C11–O13": 1.2}, "bader_charge_e": -0.99, "bader_charges_e": {"C1": -0.3, "C2": -0.4, "C3": -0.0, "C5": -0.03, "C7": -0.07, "C9": -0.1, "C11": 0.86, "O13": -1.06}, "work_function_eV": {"clean": 5.02, "with_it": 4.61}, "d_band_centre_of_the_bonded_atoms_when_clean_eV": -2.44, "largest_move_of_a_slab_atom_Å": 0.14, "wavenumbers_cm-1": "540i 73 77 96 134 172 196 215 243 268 309 320 364 379 457 487 524 642 673 702 727 833 853 936 949 1095 1164 1199 1217 1220 1344 1397 1465 1719 1838 3015 3036 3057 3069", "structure_Å": "C1 0.00 0.00 1.41; C2 -1.09 -0.43 1.92; C3 -2.24 -1.05 2.43; H4 -3.06 -0.42 2.78; C5 -2.34 -2.44 2.53; H6 -3.32 -2.87 2.78; C7 -1.24 -3.32 2.36; H8 -0.23 -2.89 2.43; C9 -1.33 -4.71 2.18; H10 -2.29 -5.24 2.21; C11 -0.13 -5.54 2.10; H12 -0.60 -7.04 1.24; O13 0.82 -5.64 2.83; Cu(s) -0.04 -1.58 -0.01; Cu(s) -1.42 0.73 0.02; Cu(s) 1.23 0.71 0.13; Cu(s) -1.35 -3.77 0.12; Cu(s) -0.06 -5.98 0.08; Cu(s) -1.35 -8.15 0.04"}}, "run_times": ["a search for a fragment's poses with the learned potential PET-MAD (77 atoms): 962 s on 16 vCPUs (Intel Xeon).", "a search for a step's saddles with the learned potential PET-MAD (77 atoms): 501 s on 16 vCPUs (AMD EPYC).", "rev-vdW-DF2 search for a saddle and its ends in our DFT code, with the learned potential PET-MAD choosing the steps (77 atoms): 866 s on 16 vCPUs (Intel Xeon).", "rev-vdW-DF2 relaxation of a slab in our DFT code (64 atoms): 33 s on 16 vCPUs (AMD EPYC).", "rev-vdW-DF2 single point on a slab in our DFT code, with a search for lower electronic states, 3 runs (64 to 77 atoms): 61 to 441 s each on 16 vCPUs (AMD EPYC, Intel Xeon).", "r²SCAN+rVV10 single point on a slab in our DFT code, with a search for lower electronic states, 2 runs (64 to 77 atoms): 156 to 267 s each on 16 vCPUs (AMD EPYC).", "optB88-vdW single point on a slab in our DFT code, with a search for lower electronic states, 2 runs (64 to 77 atoms): 51 to 161 s each on 16 vCPUs (AMD EPYC, Intel Xeon).", "RPBE single point on a slab in our DFT code, with a search for lower electronic states, 2 runs (64 to 77 atoms): 42 to 58 s each on 16 vCPUs (AMD EPYC).", "searches for saddles and their ends with a learned potential, and not DFT (77 atoms): 19 s on one shared H100.", "rev-vdW-DF2 force constants of an adsorbate by finite differences in our DFT code, 3 runs (77 atoms): 444 to 1,248 s each on 16 vCPUs (AMD EPYC, Intel Xeon)."]}